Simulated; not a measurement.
{"formula": "Ag3TaS4", "space_group": "Pmn2_1", "property": "orbital make-up of the electronic states", "method": {"name": "r²SCAN, with Löwdin's projections of the states", "program": "our DFT code", "known_error": "In our tests on 61 crystals, our DFT code and VASP agreed within 0.05 eV on a centre and 1 point on a share nine times in ten, but another choice of orbitals often changes a share by 10 to 60% of itself, and typically moves a centre by 0.1 eV, or by 0.3 for an early metal's d and 0.7 for a metal's p."}, "notes": ["Our DFT code projects the states on free atoms' orbitals, made orthogonal by Löwdin's method, and our own script averages over energy, so counts and shares are approximate.", "A shell's centre is the mean energy of the middle 80% of its filled states, over all its element's atoms, and its marks are the means around their 10% and 90% points. Its count includes its share of the bonds, so a formally empty shell has one too.", "Energies are from the valence-band top, and states are counted down to −12 eV, or −17 for Ta 5d and S 3p. A shell may have gaps between its marks, so its centre is a mean and needn't be a level. Weight in a distant band can pull a mark far out, and the centre too.", "The shares of the highest filled and the lowest empty state are means over any states that are degenerate with them. Those within 0.3 eV can differ, since a flatter band nearby can outweigh that state.", "The rest of the states lies in shells that aren't named, such as most elements' outer s, or in no orbital, as between the atoms. Most metals' empty p shells aren't projected on, so their neighbours' counts and shares take in part of that weight.", "These states are calculated without spin–orbit coupling, which would split Ta 5d.", "The remaining notes are on the crystal's structure and ground state.", "r²SCAN puts Cu's and Ag's filled d levels too high, so such a compound's gap is typically 0.6 to 1.1 eV too narrow, and can close."], "structure": {"cell": {"a": 7.914, "b": 6.961, "c": 6.814}, "sites": [["Ag", "2a", 0, 0.1523, 0], ["Ag", "4b", 0.2487, 0.3227, 0.4922], ["Ta", "2a", 0, 0.823, 0.5134], ["S", "2a", 0, 0.1313, 0.6295], ["S", "2a", 0, 0.8251, 0.1794], ["S", "4b", 0.2378, 0.6675, 0.6234]], "relaxed_in": "r²SCAN", "starting_structure": "a calculated one from the Open Quantum Materials Database"}, "values": {"filled_shells": {"Ag 4d": {"electrons_per_atom": 9.8, "centre_eV": -3.21, "lower_mark_eV": -4.5, "upper_mark_eV": -1.4}, "Ta 5d": {"electrons_per_atom": 3.6, "centre_eV": null, "lower_mark_eV": null, "upper_mark_eV": -1.2}, "S 3p": {"electrons_per_atom": 4.7, "centre_eV": -3.15, "lower_mark_eV": -4.8, "upper_mark_eV": -0.8}}, "shares_within_0.3_eV_of_the_valence_band_top_percent": {"S 3p": 65, "Ag 4d": 30, "Ta 5d": 2, "the rest": 3}, "shares_within_0.3_eV_of_the_conduction_band_bottom_percent": {"Ta 5d": 59, "S 3p": 18, "Ag 4d": 2, "the rest": 21}, "shares_of_the_highest_filled_state_percent": {"S 3p": 67, "Ag 4d": 29, "Ta 5d": 1, "the rest": 2}, "shares_of_the_lowest_empty_state_percent": {"Ta 5d": 61, "S 3p": 14, "Ag 4d": 2, "the rest": 23}}, "ground_state": {"method": "r²SCAN", "program": "our DFT code", "energy_above_hull_meV_per_atom": 5, "magnetic_order": "none"}, "notes_on_the_results": {"notes": ["Part of Ta 5d lies far down, among the s bands, which pull its lower mark down to −8.9 eV, and can pull its centre too, which comes out at −3.27 eV, so neither is given as a value.", "The remaining notes are on the crystal's structure and ground state.", "The crystal lies 5 meV per atom above another structure of this formula, one built by analogy with a form of Cu₃TaS₄, in space group P-43m."]}, "run_times": {"this_property": ["Our DFT code, r²SCAN single point with density of states (16 atoms, 4×4×4 k-mesh, 448-point k-mesh for the density of states): 60 s on 16 vCPUs (AMD EPYC)."]}}